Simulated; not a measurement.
{"molecule": "Mo(NH2)", "what": "How amidomolybdenum ionises, takes up an electron and breaks into ions, in the gas", "formula": "H2MoN", "ligands": {"NH2": "amido"}, "about": "Each species is calculated as one molecule in vacuum, in its lowest form found. Molecules are chosen to fill series, and some have never been made.", "series": ["The ions of M(NH2), in the gas", "The ions of MoX, in the gas", "The ions of MoOₙ(NH2), in the gas", "The ions of Mo(NtBu)ₙ(NH2), in the gas", "The ions of MoCpₙ(NH2), in the gas", "The ions of MoFₙ(NH2), in the gas", "The ions of MoClₙ(NH2), in the gas", "The ions of Mo(NH2)ₙ, in the gas", "Ions by the loss of NH2 from M(NH2), in the gas", "Ions by the loss of X from MoX, in the gas", "Ions by the loss of NH2 from MoOₙ(NH2), in the gas", "Ions by the loss of NH2 from Mo(NtBu)ₙ(NH2), in the gas", "Ions by the loss of NH2 from MoCpₙ(NH2), in the gas", "Ions by the loss of NH2 from MoFₙ(NH2), in the gas", "Ions by the loss of NH2 from MoClₙ(NH2), in the gas", "Ions by the loss of NH2 from Mo(NH2)ₙ, in the gas"], "method": {"program": "PySCF 2.15.1, with density fitting. Our own code converges most of its orbitals, by direct minimisation, moves the atoms, and does some of its sums in a faster order.", "structures": "Relaxed in ωB97X-D3(BJ) and def2-TZVP (def2-SVP on C and H past 12 atoms), with core potentials beyond Kr, and with diffuse s and p functions for an anion. Differences of its forces gave the harmonic vibrations. Hirshfeld's charges and spins rest on spherical, spin-restricted Hartree–Fock atoms in their ground configurations, with fractional fillings.", "search": "A neutral's shapes, conformers and spins were searched with the learned potential OrbMol-v2, and then with DFT. Each ion was relaxed in its likely spins, first in def2-SVP, from the neutral's structure, from forms that the potential proposed and, with up to 8 atoms, from stretched and bent ones. It's the lowest form that any start reached, even if its bonds changed. Other isomers weren't searched for, and may lie lower.", "energies": "Differences of single points on those structures, with all electrons and scalar relativity (X2C), in x2c-TZVPPall with diffuse s, p and d functions (on H, x2c-TZVPall with a diffuse s). Each electronic state is the lowest found in ωB97X-D3(BJ), and the other methods start from it. Open shells are unrestricted, and so is a singlet where that was found to lower it. The main method is ωB97M-V, whose VV10 term is added after convergence, and B2GP-PLYP is a double hybrid. Each species has the spin that is lowest in ωB97M-V, unless all three other functionals put another lower. PBE0, and r²SCAN more so, tend to spread a hole or an extra electron too widely, which makes such ions too stable. An anion counts only if it holds its electron, in ωB97M-V and at its own structure, since the energy of one that doesn't depends on the basis.", "CCSD(T)": "On BHandHLYP's determinant of the same state, in x2c-QZVPPall with diffuse s to f functions (on H, x2c-TZVPPall with diffuse s and p). The empty orbitals are cut to the natural ones with fillings over about 10⁻⁴, and MP2 adds the rest. The valence is correlated, with the outer core of groups 1 to 12 and the filled d shell of groups 13 and 14. It isn't extrapolated to a complete basis.", "shared_terms": "Every method's value includes the same spin–orbit shift, from two-component X2C with Boettger's screening, in a split-valence basis, with 30% exact and 70% non-collinear Slater exchange, whose spin part is scaled where a transition metal's spin would otherwise change. In tests that scaling itself lowered a state by up to 0.14 eV (2% of an ionisation energy), and which states had it isn't recorded. The shift can also miss much of a degenerate level's lowering, which matters most in small radicals of heavy metals. Adiabatic values and thresholds are for 0 K, with the same unscaled zero-point energies. Vertical ones have none. An affinity is positive where the anion lies below the neutral.", "neutrals_whose_search_was_refined_in_PBE0-D3(BJ)_in_dft": ["NH2"]}, "checks_against_measurements": ["On 24 measured vertical ionisation energies of transition metals' compounds (d⁰ and d¹⁰ halides and oxides, metallocenes and two carbonyls), ωB97M-V is off by a mean of 0.22 eV (2.3%), which passes the limit of 5% that was set beforehand, as do its trends. It had no case like this one, so this counts as unchecked.", "On 23 measured adiabatic ionisation energies of transition metals' compounds (small oxides, carbonyls, Cp compounds and three monofluorides), ωB97M-V is off by a mean of 0.22 eV (2.9%), which passes the limit of 5% that was set beforehand, as do its trends. It had no case like this one, so this counts as unchecked.", "On 36 measured adiabatic electron affinities of transition metals' compounds (mostly oxides and carbonyls, with only two halides), ωB97M-V is off by a mean of 0.20 eV (9.8%), which passes the limit of 12% that was set beforehand, as do its trends. It had no case like this one, so this counts as unchecked.", "On 14 measured vertical detachment energies (two thirds of them of metal halides' closed-shell anions), ωB97M-V is off by a mean of 0.13 eV (2.7%), but that is too few to judge. It gave no value for 1 more. Its mean signed error is -2.0%, and its largest is 0.22 eV. Its differences between related molecules are 17% off, and 5 of the 5 that are clearly not zero have the right sign. The other methods' mean errors are PBE0-D3(BJ) 11.1% on 14, r²SCAN-D4 15.0% on 14, B2GP-PLYP-D3(BJ) 5.4% on 14, CCSD(T) 1.2% on 14.", "On 16 measured thresholds of dissociative ionisation (of halomethanes, three hydrides and three carbonyls), ωB97M-V is off by a mean of 0.25 eV (2.1%), which passes the limit of 3% that was set beforehand, as do its trends. It had no case like this one, so this counts as unchecked.", "Vertical affinities and the other thresholds have no check of their own."], "check_of_the_search": "120 of these molecules, of up to 25 atoms, were drawn at random and calculated again from other starts, with twice the search. Of 63 main-group ones, 59 kept their ionisation energies and adiabatic affinity within 0.05 eV (about 0.5% of an ionisation energy), and in 1 a value changed by over 0.2 eV or only one search found the ion. Of 57 with a transition metal, 54 kept their ionisation energies and adiabatic affinity within 0.05 eV (about 0.5% of an ionisation energy), and in none a value changed by over 0.2 eV or only one search found the ion.", "check_in_a_second_code": "Psi4 1.11 repeated ωB97M-V's single points for 56 small molecules drawn at random, from its own first guess and with no search for the electronic state. Of 99 adiabatic ionisation energies and affinities, 88 agree within 0.02 eV (about 0.2% of an ionisation energy, or 1% of an affinity), and 9 differ by over 0.1 eV. In 8 of those Psi4's total energies are the higher, as they would be if it stopped in a higher state. The median difference is 0.3 meV. ", "doubts": ["Some of these results are doubtful; see the notes after them."], "ionisation": {"vertical_ionisation_energy": {"eV": {"ωB97M-V": 6.81, "PBE0-D3(BJ)": 6.83, "r²SCAN-D4": 6.83, "B2GP-PLYP-D3(BJ)": 6.87, "CCSD(T)": 6.78}, "agreement": "They agree on its sign, and span 0.09 eV (1% of ωB97M-V's).", "of_which_eV": {"spin–orbit": 0.0}}, "adiabatic_ionisation_energy": {"eV": {"ωB97M-V": 6.75, "PBE0-D3(BJ)": 6.77, "r²SCAN-D4": 6.78, "B2GP-PLYP-D3(BJ)": 6.73, "CCSD(T)": 6.71}, "agreement": "They agree on its sign, and span 0.07 eV (1% of ωB97M-V's).", "of_which_eV": {"zero-point": 0.04, "spin–orbit": 0.0}}, "the_ion's_relaxation_from_the_neutral's_structure_in_ωB97M-V_eV": -0.1, "the_orbital_that_is_emptied_in_ωB97M-V": {"percent_on": {"Mo 4d": 50, "N 2p": 43, "beyond the free atoms' filled and partly filled shells": 7}, "rms_radius_Å": 1.7, "without_that_electron_it_is_a": "quintet"}}, "attachment": {"vertical_electron_affinity": {"eV": {"ωB97M-V": 0.57, "PBE0-D3(BJ)": 0.35, "r²SCAN-D4": 0.34, "B2GP-PLYP-D3(BJ)": 0.46, "CCSD(T)": 0.64}, "agreement": "They agree on its sign, and span 0.30 eV (53% of ωB97M-V's).", "of_which_eV": {"spin–orbit": 0.0}}, "adiabatic_electron_affinity": {"eV": {"ωB97M-V": 0.61, "PBE0-D3(BJ)": 0.4, "r²SCAN-D4": 0.4, "B2GP-PLYP-D3(BJ)": 0.51, "CCSD(T)": 0.69}, "agreement": "They agree on its sign, and span 0.29 eV (48% of ωB97M-V's).", "of_which_eV": {"zero-point": -0.01, "spin–orbit": 0.0}}, "anion's_vertical_detachment_energy": {"eV": {"ωB97M-V": 0.63, "PBE0-D3(BJ)": 0.4, "r²SCAN-D4": 0.39, "B2GP-PLYP-D3(BJ)": 0.52, "CCSD(T)": 0.69}, "agreement": "They agree on its sign, and span 0.30 eV (48% of ωB97M-V's).", "of_which_eV": {"spin–orbit": 0.0}}, "the_ion's_relaxation_from_the_neutral's_structure_in_ωB97M-V_eV": -0.05, "the_extra_electron's_orbital_in_the_relaxed_anion_in_ωB97M-V": {"percent_on": {"Mo 5s": 85, "Mo 4d": 4, "beyond the free atoms' filled and partly filled shells": 9}, "rms_radius_Å": 2.9, "without_that_electron_it_is_a": "sextet"}}, "breaking": {"a_threshold_is": "The least energy that an electron has to bring, for two parts at rest in their lowest forms. An ion can appear later than that, since no barrier or rate of breaking is calculated, and attachment happens only at the molecule's resonances, which aren't calculated either. A negative threshold means that the step gives out energy. To break a bond into neutrals or an ion pair, an electron usually has to excite the molecule first, which can take several eV more than the energy given. Only the breaks that are listed were calculated, and another, such as one within a ligand or the loss of H2 or HX, may need less.", "breaks": [{"parts": [{"species": "Mo", "name": "molybdenum atom", "spins": {"Mo": "septet", "Mo⁺": "sextet", "Mo⁻": "sextet"}, "in_ωB97M-V_eV": {"adiabatic ionisation energy": 6.91, "adiabatic electron affinity": 0.62}}, {"species": "NH2", "name": "amino radical", "spins": {"NH2": "doublet", "NH2⁺": "triplet", "NH2⁻": "singlet"}, "in_ωB97M-V_eV": {"adiabatic ionisation energy": 11.11, "adiabatic electron affinity": 0.67}}], "thresholds": [{"bond dissociation energy at 0 K": "Mo(NH2) → Mo + NH2", "eV": {"ωB97M-V": 2.76, "PBE0-D3(BJ)": 2.64, "r²SCAN-D4": 2.6, "B2GP-PLYP-D3(BJ)": 2.77, "CCSD(T)": 2.7}, "agreement": "They agree on its sign, and span 0.17 eV (6% of ωB97M-V's).", "of_which_eV": {"zero-point": -0.1, "spin–orbit": 0.0}}, {"dissociative ionisation": "e⁻ + Mo(NH2) → Mo⁺ + NH2 + 2 e⁻", "eV": {"ωB97M-V": 9.67, "PBE0-D3(BJ)": 9.83, "r²SCAN-D4": 10.07, "B2GP-PLYP-D3(BJ)": 9.74, "CCSD(T)": 9.78}, "agreement": "They agree on its sign, and span 0.40 eV (4% of ωB97M-V's).", "of_which_eV": {"zero-point": -0.1, "spin–orbit": 0.0}, "dissociation_energy_of_Mo(NH2)⁺_into_these_in_ωB97M-V_eV": 2.92}, {"dissociative ionisation": "e⁻ + Mo(NH2) → Mo + NH2⁺ + 2 e⁻", "eV": {"ωB97M-V": 13.86, "PBE0-D3(BJ)": 13.73, "r²SCAN-D4": 13.68, "B2GP-PLYP-D3(BJ)": 13.85, "CCSD(T)": 13.82}, "agreement": "They agree on its sign, and span 0.18 eV (1% of ωB97M-V's).", "of_which_eV": {"zero-point": -0.16, "spin–orbit": 0.0}, "dissociation_energy_of_Mo(NH2)⁺_into_these_in_ωB97M-V_eV": 7.12}, {"dissociative attachment": "e⁻ + Mo(NH2) → Mo⁻ + NH2", "eV": {"ωB97M-V": 2.14, "PBE0-D3(BJ)": 2.29, "r²SCAN-D4": 2.27, "B2GP-PLYP-D3(BJ)": 2.2, "CCSD(T)": 1.99}, "agreement": "They agree on its sign, and span 0.30 eV (14% of ωB97M-V's).", "of_which_eV": {"zero-point": -0.1, "spin–orbit": 0.0}, "dissociation_energy_of_Mo(NH2)⁻_into_these_in_ωB97M-V_eV": 2.75}, {"dissociative attachment": "e⁻ + Mo(NH2) → Mo + NH2⁻", "eV": {"ωB97M-V": 2.09, "PBE0-D3(BJ)": 2.1, "r²SCAN-D4": 2.06, "B2GP-PLYP-D3(BJ)": 2.12, "CCSD(T)": 1.97}, "agreement": "They agree on its sign, and span 0.15 eV (7% of ωB97M-V's).", "of_which_eV": {"zero-point": -0.11, "spin–orbit": 0.0}, "dissociation_energy_of_Mo(NH2)⁻_into_these_in_ωB97M-V_eV": 2.69}, {"ion pair": "e⁻ + Mo(NH2) → Mo⁺ + NH2⁻ + e⁻", "eV": {"ωB97M-V": 9.0, "PBE0-D3(BJ)": 9.29, "r²SCAN-D4": 9.54, "B2GP-PLYP-D3(BJ)": 9.1, "CCSD(T)": 9.06}, "agreement": "They agree on its sign, and span 0.54 eV (6% of ωB97M-V's).", "of_which_eV": {"zero-point": -0.11, "spin–orbit": 0.0}}]}], "notes": ["In ωB97M-V the lowest dissociative ionisation here is e⁻ + Mo(NH2) → Mo⁺ + NH2 + 2 e⁻, at 9.67 eV. It's the lowest in the other methods too.", "In ωB97M-V the lowest dissociative attachment here is e⁻ + Mo(NH2) → Mo + NH2⁻, at 2.09 eV. It's the lowest in the other methods too."]}, "structures": [{"species": "Mo(NH2)", "spin": "sextet", "⟨S²⟩_in_ωB97M-V": 8.76, "spins_relaxed": ["doublet", "quartet", "sextet"], "starts_relaxed": {"by the learned potential": 42, "by DFT": 15}, "in_ωB97X-D3(BJ)": {"parts": [{"part": "Mo", "count": 1, "Hirshfeld_charge_e": 0.23, "Hirshfeld_spin": 4.83}, {"part": "NH2", "count": 1, "distances_Å": {"Mo–N": 1.971}, "Hirshfeld_charge_e": -0.23, "Hirshfeld_spin": 0.17}], "zero_point_energy_eV": 0.621, "harmonic_wavenumbers_cm⁻¹": "197i 584 636 1556 3577 3669", "atoms_Å": "Mo 0.000 0.000 0.000; N 0.906 -0.663 1.621; H 1.565 -0.131 2.171; H 0.770 -1.579 2.023"}}, {"species": "Mo(NH2)⁺", "spin": "quintet", "⟨S²⟩_in_ωB97M-V": 6.08, "spins_relaxed": ["singlet", "triplet", "quintet", "septet"], "starts_relaxed": {"by the learned potential": 34, "by DFT": 9}, "in_ωB97X-D3(BJ)": {"parts": [{"part": "Mo", "count": 1, "Hirshfeld_charge_e": 0.9, "Hirshfeld_spin": 4.05}, {"part": "NH2", "count": 1, "distances_Å": {"Mo–N": 1.871}, "Hirshfeld_charge_e": 0.1, "Hirshfeld_spin": -0.05}], "zero_point_energy_eV": 0.662, "harmonic_wavenumbers_cm⁻¹": "629 709 712 1561 3488 3578", "atoms_Å": "Mo 0.000 0.000 0.000; N 0.867 -0.630 1.533; H 1.562 -0.111 2.067; H 0.710 -1.540 1.962"}}, {"species": "Mo(NH2)⁻", "spin": "quintet", "⟨S²⟩_in_ωB97M-V": 6.21, "spins_relaxed": ["singlet", "triplet", "quintet", "septet"], "electronic_energies_of_other_low_spins_over_this_one_eV": {"septet": {"ωB97M-V": 0.37, "PBE0-D3(BJ)": 0.13, "r²SCAN-D4": 0.11, "B2GP-PLYP-D3(BJ)": 0.32}}, "starts_relaxed": {"by the learned potential": 34, "by DFT": 9}, "in_ωB97X-D3(BJ)": {"parts": [{"part": "Mo", "count": 1, "Hirshfeld_charge_e": -0.62, "Hirshfeld_spin": 3.89}, {"part": "NH2", "count": 1, "distances_Å": {"Mo–N": 2.025}, "Hirshfeld_charge_e": -0.38, "Hirshfeld_spin": 0.11}], "zero_point_energy_eV": 0.628, "harmonic_wavenumbers_cm⁻¹": "417 546 591 1534 3476 3565", "atoms_Å": "Mo 0.000 0.000 0.000; N 0.695 -0.557 1.818; H 1.557 -0.117 2.133; H 0.785 -1.555 1.989"}}], "notes_on_the_results": {"doubts": ["Mo(NH2) keeps 1 imaginary mode, of up to 197i cm⁻¹, which pushing the atoms that way didn't remove."]}, "run_times": ["search over shapes, conformers and spins, with the learned potential OrbMol-v2 (4 atoms): 16 s on 4 vCPUs (AMD EPYC).", "ωB97X-D3(BJ) relaxations of a neutral species, with its vibrations, and its single points in four functionals and with spin–orbit coupling, and its ions at that structure, its Hartree–Fock orbitals and its dipole in small fields, in PySCF, 3 runs (1 to 4 atoms): 36 to 308 s each on 4 vCPUs (AMD EPYC, Intel Xeon).", "CCSD(T) in a quadruple-zeta basis, in PySCF, 3 runs (4 atoms): 93 to 250 s each on 8 vCPUs (AMD EPYC).", "search over the ions' shapes, conformers and spins, with the learned potential OrbMol-v2, 2 runs (3 to 4 atoms): 15 to 16 s each on 4 vCPUs (AMD EPYC).", "ωB97X-D3(BJ) relaxations of a cation, with its vibrations, and its single points in four functionals and with spin–orbit coupling, in PySCF, 3 runs (1 to 4 atoms): 22 to 237 s each on 4 vCPUs (AMD EPYC).", "ωB97X-D3(BJ) relaxations of an anion, with its vibrations, and its single points in four functionals and with spin–orbit coupling, in PySCF, 3 runs (1 to 4 atoms): 26 to 221 s each on 4 vCPUs (AMD EPYC, Intel Xeon).", "CCSD(T) in a quadruple-zeta basis, in PySCF, 6 runs (1 to 3 atoms): 9 to 31 s each on 4 vCPUs (AMD EPYC)."]}